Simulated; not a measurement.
{"formula": "Y4CuGa12", "space_group": "Im-3m", "property": "Bader charges", "method": {"name": "r²SCAN, with Bader's analysis of the density", "program": "our DFT code", "known_error": "In our tests on over 100 crystals, our DFT code's and VASP's mean charges of an element differed by 0.01 e in the median, and by about 0.3 e at most, in perchlorates, where our DFT code's match a calculation with all the electrons."}, "notes": ["A Bader charge is not an oxidation state: in a salt it's usually smaller, and in an alloy it also counts how the atoms share the space.", "Our own script averages the atoms' charges, and gives any maximum of the density on a bond between two like atoms of a non-metal or metalloid to those atoms.", "Electrons between the atoms, as in an electride, count as an atom's unless the density has a maximum there."], "values": {"mean_charges_e": {"Y": 1.54, "Cu": -0.32, "Ga": -0.49}, "mean_basin_volumes_Å3": {"Y": 15.6, "Cu": 16.0, "Ga": 19.7}}, "structure": {"cell": {"a": 8.574}, "sites": [["Y", "8c", 0.25, 0.25, 0.25], ["Cu", "2a", 0, 0, 0], ["Ga", "12d", 0.25, 0, 0.5], ["Ga", "12e", 0.2965, 0, 0]], "relaxed_in": "r²SCAN", "starting_structure": "a calculated one from the Alexandria database"}, "ground_state": {"method": "r²SCAN", "program": "our DFT code", "energy_above_hull_meV_per_atom": 35, "magnetic_order": "none"}, "run_times": {"this_property": ["Our DFT code, r²SCAN single point with Bader charges (17 atoms, 7×7×7 k-mesh): 34 s on 4 vCPUs (AMD EPYC)."]}}